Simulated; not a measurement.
{"formula": "Ba4Bi2O", "space_group": "I4mm", "property": "point defect", "of": {"defect": "interstitial Bi"}, "method": {"name": "HSE06 supercell at one k-point, with the atoms held where r²SCAN+rVV10 left them after a search in PBEsol, and corrected for its size", "program": "VASP 6.6.1, with our DFT code for the band gap and the permittivities, and pydefect 0.10.1 for the correction", "known_error": "This sort of defect wasn't checked systematically, but donors' levels deeper than 0.1 eV were 0.3 eV from measured ones on average, and anion vacancies' 0.5 eV; it binds localised holes less deeply than our study in r²SCAN, by up to 2 eV in the widest gaps."}, "notes": ["Charges from +3 to −3 were calculated, in a supercell of 56 atoms whose images lie 10.5 Å apart. There, at one mean-value k-point, away from Γ, VASP relaxed 31 defect structures with PBEsol, and then, with r²SCAN+rVV10, the best at each charge that the defect held. A relaxation stops, often at its first step in the second functional, once it is predicted to gain under 4 meV more in the first or 8 meV in the second, and that gain is counted. One that runs out of steps may have up to 50 meV left. The size correction (after Kumagai and Oba) uses a static permittivity of 19 to 24 by axis.", "Each charge's spin was chosen at a k-point that splits degenerate levels, and in PBEsol unless another came close there, so a higher one may be the true one. Only its likeliest places were calculated, so a lower one may have been missed. Only the nearest neighbours are listed, so longer bonds may be left out.", "The remaining notes are on the crystal's structure and ground state.", "The ground state's two gaps alone don't show whether spin–orbit coupling has inverted the bands.", "Without spin–orbit coupling, the gap in r²SCAN+rVV10 of a compound of Pb, Bi or Po can be far wider than the real one, as it is in PbTe and Bi₂Te₃.", "With spin–orbit coupling a gap in r²SCAN+rVV10 is usually too narrow, unless the bands are inverted, so it needn't be nearer the real one than the gap without."], "caution": "Some of these results are doubtful; see the notes after them.", "structure": {"cell": {"a": 5.26, "c": 18.766}, "sites": [["Ba", "2a", 0, 0, 0], ["Ba", "2a", 0, 0, 0.3436], ["Ba", "4b", 0, 0.5, 0.1632], ["Bi", "2a", 0, 0, 0.5276], ["Bi", "2a", 0, 0, 0.8023], ["O", "2a", 0, 0, 0.144]], "relaxed_in": "r²SCAN+rVV10", "starting_structure": "a calculated one from the Materials Project"}, "values": {"host_band_gap_eV": 1.07, "stable_charges": [3, 1, 0, -1], "further_charges_may_be_stable": true, "transition_levels": [{"charges": "+3/+1", "above_valence_band_eV": 0.1, "below_conduction_band_eV": 0.97}, {"charges": "+1/0", "above_valence_band_eV": 0.26, "below_conduction_band_eV": 0.81}, {"charges": "0/-1", "above_valence_band_eV": 0.34, "below_conduction_band_eV": 0.73}]}, "ground_state": {"method": "r²SCAN+rVV10", "program": "our DFT code", "energy_above_hull_meV_per_atom": 0, "magnetic_order": "none"}, "notes_on_the_results": {"notes": ["VASP then ran HSE06 on six of the defect's structures and on the perfect cell, with the atoms held. Those are the states that were stable in r²SCAN or might become so, and the hybrid hasn't tested any other charge. The valence-band top is the perfect cell's highest level, moved by r²SCAN's step from its k-point to the true top, and the gap of 1.1 eV is HSE06's by our DFT code. These values leave out spin–orbit coupling, which narrows the ground state's gap by 0.52 eV.", "As the Fermi level rises through the gap, the defect's charge goes from +3 to +1, then 0, then −1. (+3/+1) lies 0.10 eV above the valence-band top and 0.97 eV below the conduction-band bottom. It takes more than one electron at once (negative U), and there the charge +2 lies 0.12 eV higher. (+1/0) lies 0.26 eV above the valence-band top and 0.81 eV below the conduction-band bottom. (0/−1) lies 0.34 eV above the valence-band top and 0.73 eV below the conduction-band bottom.", "Counting from the valence-band top, the study from r²SCAN+rVV10's energies, in the same gap, has (+3/+1) at 0.14 eV; (+1/0) unsettled at 0.21 eV; (0/−1) at 0.42 eV. That study's energy at a charge of 0 isn't plain r²SCAN's, whose self-interaction tends to spread a carrier. The trapped hole's energy is taken from its orbital, as calculated in the same structure without that carrier.", "At a charge of −1, it has 2 Bi at 3.13 to 3.35 Å and 4 Ba at 3.22 to 3.78 Å, and one Bi atom has moved 0.8 Å away from it. At a charge of 0, with one unpaired electron and 75% of the atoms' spin on three Bi, it has 2 Bi at 3.13 to 3.18 Å and 3 Ba at 3.23 to 3.46 Å, and one Ba atom has moved 1.0 Å away from it. At a charge of +1, it has 3 Bi at 3.18 to 3.30 Å and 4 Ba at 3.19 to 3.62 Å, and one Ba atom has moved 1.0 Å away from it. At a charge of +3, it has 4 Bi at 3.19 to 3.29 Å and 4 Ba at 3.46 Å, and one O atom has moved 0.7 Å towards it.", "With self-interaction taken out, the study in r²SCAN traps a hole 0.42 eV from the valence-band top, at a charge of 0. Methods can differ by half an eV or more on such a carrier, even on one structure.", "That near the valence-band top, and at so high a charge, (+3/+1) may not lie in the gap at all, given the error of the correction for the cell's size. The search stops at a charge of +3, though the defect has more electrons to lose. So a level may be missing where the Fermi level is low.", "The charge 0 is stable by only 0.04 eV, which is within this method's error, so it may not be stable at all."]}, "run_times": {"this_property": ["Our DFT code, r²SCAN single point, 2 runs (7 atoms): 6 s (36 k-points) and 18 s (147 k-points) on 4 vCPUs (Intel Xeon).", "Our DFT code, r²SCAN single point with band energies, 2 runs (7 atoms, 100 k-points): 8 s (bands at 3 k-points) and 15 s (bands at 59 k-points) on 4 vCPUs.", "Our DFT code, HSE06 single point with band energies (7 atoms, 75 k-points, bands at 1 k-point): 65 s on 16 vCPUs (AMD EPYC).", "Our DFT code, r²SCAN single point with band energies (7 atoms, 64 k-points, bands at 4 k-points): 9 s on 4 vCPUs (AMD EPYC).", "Our DFT code, r²SCAN DFPT Γ-point phonons, permittivity and Born charges with their ground state (7 atoms, 100 k-points, 600-point k-mesh for the density and further k-points of its own for the field's response): 52 s on 16 vCPUs (AMD EPYC).", "pydefect, finite-size charge corrections, 43 runs: 2 to 4 s each on 4 vCPUs, summing to 1.9 min.", "Its runs, timed or not, include those on the perfect crystal, and the semilocal search for the defect's structures."]}}